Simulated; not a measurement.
{"formula": "CoHC5O4", "space_group": "C2/m", "property": "orbital make-up of the electronic states", "method": {"name": "r²SCAN, with Löwdin's projections of the states", "program": "our DFT code", "known_error": "In our tests on 61 crystals, our DFT code and VASP agreed within 0.05 eV on a centre and 1 point on a share nine times in ten, but another choice of orbitals often changes a share by 10 to 60% of itself, and typically moves a centre by 0.1 eV, or by 0.3 for an early metal's d and 0.7 for a metal's p."}, "notes": ["Our DFT code projects the states on free atoms' orbitals, made orthogonal by Löwdin's method, and our own script averages over energy, so counts and shares are approximate.", "A shell's centre is the mean energy of the middle 80% of its filled states, over all its element's atoms, and its marks are the means around their 10% and 90% points. Its count includes its share of the bonds, so a formally empty shell has one too.", "Energies are from the valence-band top, and states are counted down to −12 eV. A shell may have gaps between its marks, so its centre is a mean and needn't be a level. Weight in a distant band can pull a mark far out, and the centre too.", "The shares of the highest filled and the lowest empty state are means over any states that are degenerate with them. Those within 0.3 eV can differ, since a flatter band nearby can outweigh that state.", "The rest of the states lies in shells that aren't named, such as most elements' outer s, or in no orbital, as between the atoms. Most metals' empty p shells aren't projected on, so their neighbours' counts and shares take in part of that weight.", "The remaining notes are on the crystal's structure and ground state.", "r²SCAN can choose the wrong magnetic order, or give one to a crystal that really has none."], "caution": "Some of these results are doubtful; see the notes after them.", "structure": {"cell": {"a": 6.102, "b": 17.341, "c": 4.578, "beta": 115.74}, "sites": [["Co", "4g", 0, 0.2091, 0], ["H", "4i", 0.1867, 0, 0.4387], ["C", "4i", 0.3257, 0, 0.686], ["C", "8j", 0.0902, 0.4295, 0.1606], ["C", "8j", 0.212, 0.3592, 0.3518], ["O", "8j", 0.206, 0.1353, 0.3463], ["O", "8j", 0.2405, 0.2993, 0.2092]], "relaxed_in": "r²SCAN", "starting_structure": "a measured one from the Crystallography Open Database"}, "values": {"filled_shells": {"Co 3d": {"electrons_per_atom": 7.2, "centre_eV": -2.17, "lower_mark_eV": -5.2, "upper_mark_eV": -0.2}, "H 1s": {"electrons_per_atom": 0.7, "centre_eV": -6.6, "lower_mark_eV": -10.7, "upper_mark_eV": -4.3}, "C 2p": {"electrons_per_atom": 2.2, "centre_eV": -6.05, "lower_mark_eV": -9.7, "upper_mark_eV": -2.2}, "O 2p": {"electrons_per_atom": 4.7, "centre_eV": -4.94, "lower_mark_eV": -8.9, "upper_mark_eV": -1.9}}, "shares_within_0.3_eV_of_the_valence_band_top_percent": {"Co 3d": 82, "O 2p": 14, "C 2p": 3, "the rest": 1}, "shares_within_0.3_eV_of_the_conduction_band_bottom_percent": {"C 2p": 55, "Co 3d": 24, "O 2p": 18, "the rest": 3}, "shares_of_the_highest_filled_state_percent": {"Co 3d": 75, "O 2p": 20, "C 2p": 4, "the rest": 1}, "shares_of_the_lowest_empty_state_percent": {"C 2p": 53, "Co 3d": 29, "O 2p": 16, "the rest": 2}, "other_spins_edge_below_the_valence_band_top_eV": 0.86, "other_spins_edge_above_the_conduction_band_bottom_eV": 0.25, "top_and_bottom_have_opposite_spins": false}, "ground_state": {"method": "r²SCAN", "program": "our DFT code", "energy_above_hull_meV_per_atom": 165, "magnetic_order": "ferromagnetic", "kind_of_order_is_decided_in_this_method": false}, "notes_on_the_results": {"notes": ["What a shell has below the lowest energy that is counted, as in the 2s bands of N, O and F, is left out, so its count can be short. That limit may run through a band here, so the marks and centres of H 1s may depend on it.", "The remaining notes are on the crystal's structure and ground state.", "The magnetic order is undecided, since the lowest states are too close to rank with confidence.", "The gap depends on the order: in r²SCAN and on the same k-points, another state, with opposed spins and no net moment, has a gap that is 0.14 eV wider.", "Without a U, the gap in r²SCAN of a compound with moments on an open d shell can be several times too narrow."]}, "run_times": {"this_property": ["Our DFT code, r²SCAN single point with density of states (22 atoms, 6×6×6 k-mesh, 13×13×13 k-mesh for the density of states, spin-polarised): 1.9 min on 16 vCPUs (AMD EPYC)."]}}